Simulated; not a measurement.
{"formula": "Sc2Pt2InAl3", "space_group": "Cm", "property": "optical response and colour of a metal", "method": {"name": "r²SCAN", "program": "dft", "known_error": "In our tests on 21 metals, its reflectance near 633 nm missed the measured one by 4 percentage points in the median, but by 19 to 28 in copper, TiN and AuAl₂, and in an earlier test by 38 in VN."}, "notes": ["The spectrum is that of independent particles, without local fields or spin–orbit coupling. The free electrons' damping isn't calculated, but taken as 0.1 eV. The transitions between bands are smeared by 0.1 eV, and their lifetimes, which would smooth peaks and dips, are left out.", "A reflectance is a flat surface's at normal incidence, and the colour is that of its mirror reflection in daylight. They and ε are means over polarisations. The film is free-standing and has that mean ε, and the sunlight is AM1.5G. The sphere is far smaller than the wavelength, and a value for a range is a mean over photon energy.", "The lowest plasmon is taken as the first energy at which ε₁ rises through zero with an ε₂ under 2, or under 5 if that zero is sharp. The strongest peak of energy loss can lie far higher. Over 8 eV ε₁ often grazes zero, so the plasmon can be many eV wide, and another zero could have counted. Its energy hasn't been tested against measurement."], "structure": {"cell": {"a": 9.874, "b": 4.203, "c": 6.964, "beta": 90.46}, "sites": [["Sc", "2a", 0, 0, 0], ["Sc", "2a", 0.1471, 0, 0.527], ["Pt", "2a", 0.2757, 0, 0.0114], ["Pt", "2a", 0.8566, 0, 0.5354], ["In", "2a", 0.4506, 0, 0.3131], ["Al", "2a", 0.4288, 0, 0.7201], ["Al", "2a", 0.7079, 0, 0.8246], ["Al", "2a", 0.7261, 0, 0.2182]], "relaxed_in": "r²SCAN", "starting_structure": "a calculated one from the Open Quantum Materials Database"}, "values": {"unscreened_plasma_energy_of_free_electrons_eV": 3.92, "least_unscreened_plasma_energy_over_polarisations_eV": 2.92, "polarisation_of_plasmon_and_onset": "in the direction in which the crystal conducts best", "lowest_plasmon_eV": 15.2, "interband_onset_eV": null, "reflectance_percent": {"450 nm": 48, "550 nm": 53, "633 nm": 55, "650 nm": 56}, "permittivity_at_633_nm": {"ε1": -2.1, "ε2": 19}, "interband_ε2": {"0.5 eV": 43, "0.75 eV": 29, "1 eV": 23, "1.25 eV": 31, "1.5 eV": 29, "2 eV": 18, "3 eV": 12, "5 eV": 9.9}, "plasmonic_quality_−ε1/ε2_at_633_nm": 0.11, "colour_CIELAB": {"L*": 78, "a*": 1, "b*": 5, "C*": 5}, "sunlight_absorbed_by_an_opaque_piece_percent": 44, "daylight_through_a_10_nm_film_percent": 26, "width_of_hyperbolic_range_eV": 0.0, "absorption_of_a_small_sphere_in_water_um2_per_um3": {"400 to 700 nm": 18, "700 to 1350 nm": 5.0}, "mean_interband_ε2_from_800_to_2500_nm": 30}, "ground_state": {"method": "r²SCAN", "program": "dft", "energy_above_hull_meV_per_atom": 33, "magnetic_order": "none"}, "notes_on_the_results": {"notes": ["The free electrons' plasma energy is 3.92 eV (4.9 along b, 3.7 nearly perpendicular to the bc plane and 2.9 at 3° from c). The plasmon is given for light polarised in the direction in which the crystal conducts best. That polarisation's ε₁ first rises through zero at 2.39 eV, but with an ε₂ of 10 that is too damped to count as a plasmon. The lowest zero that is sharp, or has little loss, is the plasmon at 15.20 eV.", "Up to 8 eV, the mean ε₂ of the transitions between bands has a local peak of 33 at 1.4 eV. For light polarised in the direction in which the crystal conducts best, the ε₂ of the transitions between bands is already over 1 at 0.3 eV, the lowest energy that is looked at, so no onset is given. A clear window, in which it stays under 1 just above the plasmon, is looked for only where the plasmon lies under 5 eV.", "At 633 nm, by axis, ε is −4.8 + 19i at 35° from a, −3.3 + 16i along b and 1.9 + 22i at 35° from c. Depending on the polarisation, the reflectance runs from 54 to 58%, a contrast of 4 points.", "The absorption of a small sphere of it in water has no strong, clear peak between 0.5 and 5 eV, but rises to 49 μm² per μm³ by 5 eV. The sphere's plasmon needs ε₁ near −3.5 and a small ε₂.", "From 2.40 eV to 5.36 eV, ε₁ is negative for one polarisation and positive for another, and that is the widest of several such stretches. But to count as hyperbolic it has to be larger in size than ε₂ in both, and no such range is 0.05 eV wide. Within that stretch it comes nearest at 4.87 eV, where ε is −3.3 + 9.6i along c and 3.4 + 9.8i along a."]}, "run_times": {"this_property": ["r²SCAN single point with independent-particle optics (8 atoms, 420 k-points, 210-point k-mesh for the optics, 104 bands, k·p interpolation between the k-points): 2.0 min on 4 vCPUs (AMD EPYC)."]}}